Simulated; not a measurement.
{"material": "amorphous Si₄₄Al₂₅B₂₃Zn₈ oxide", "family": "silicate glasses and oxynitrides", "design": {"base": "Si", "second": "Al", "second_percent": 25, "third": "B", "third_percent": 23, "fourth": "Zn", "fourth_percent": 8, "nitrogen": 0}, "nominal_atomic_percent": {"Al": 9.33, "B": 8.58, "O": 62.69, "Si": 16.42, "Zn": 2.99}, "method": "One cell of this glass, which learned potentials quenched from the melt and DFT then relaxed. One cell's values scatter about the glass's. Springs kept the hot anions from pairing. So fast a quench leaves more disorder than a real glass has, and the composition may really crystallise or unmix. VASP then calculated the cells in r²SCAN+rVV10 at one k-point, without spin. A cell counts as relaxed if no force is over 0.15 eV/Å. A learned potential proposes how the ions follow a strain or a field, and directions in which it slides are pinned. That can leave one cell's modulus a fifth too high. The moduli are Voigt's averages, an upper bound. Neighbours are counted within 1.32 times the cation's usual distance to its three nearest anions, and their means are over the cations. The mean bond length averages each kind of bond's median. The formation energy is from the elements' crystals and molecules, whose runs had their own cutoff and k-meshes, with no correction. The electrons' responses are plain r²SCAN's. The spectrum is of independent electrons on a finer mesh, with the empty bands raised by HSE06's shift. Tauc's line is fitted where α is 30,000 to 200,000 per cm, and no gap is given where it ends well below the cells' lowest transitions. The index is at 633 nm, from ε∞ in a finite field, with that spectrum's dispersion.", "check_against_measurements": {"summary": "Against measurements on dense films and bulk glasses of oxides and oxynitrides, this method's mean error, and its root-mean-square error in a change, were: density 1% low and 5% (45 cases); Young's modulus 18% low and 21% (29 cases); index 1% high and 3% (34 cases); dielectric constant κ 3% low and 37% (76 cases); Tauc gap 13% low and 23% (31 cases, and 1 with no value). Over amorphous materials of all sorts, they were 1% high and 2% for 50 bond lengths, and 1% high and 13% for 53 coordination numbers. No formation energy or thermal conductivity was compared.", "properties": {"density": {"bar": "met", "least_change_taken_as_resolved": "12%"}, "Young's modulus": {"bar": "missed, with an error in a change of 21% (23% among films), against a bar of 11% and 64% for predicting no change", "least_change_taken_as_resolved": "26%"}, "refractive index": {"bar": "missed, with an error in a change of 4.1% among films, against a bar of 3.5% and 19% for predicting no change", "least_change_taken_as_resolved": "7%"}, "dielectric constant κ": {"bar": "missed, with an error in a change of 37% (45% among films), against a bar of 15% and 90% for predicting no change", "least_change_taken_as_resolved": "57%"}, "Tauc gap": {"bar": "missed, with an error in a change of 23%, against a bar of 9% and 39% for predicting no change", "least_change_taken_as_resolved": "26%"}, "mean bond length": {"bar": "missed, with an error in a change of 2.7% among films, against a bar of 2% and 22% for predicting no change", "least_change_taken_as_resolved": "4%"}, "mean coordination number": {"bar": "missed, with an error in a change of 13% (15% among films), against a bar of 10% and 69% for predicting no change", "least_change_taken_as_resolved": "17%"}}}, "atoms_in_the_cell": {"Al": 10, "B": 8, "O": 64, "Si": 17, "Zn": 3}, "density_g_per_cm3": 2.629, "youngs_modulus_gpa": 68.28, "mean_coordination": 3.842, "mean_bond_length_angstrom": 1.662, "formation_energy_ev_per_atom": -2.796, "static_dielectric_constant": 5.25, "refractive_index": 1.561, "tauc_gap_ev": 5.782, "bulk_modulus_gpa": 50.851, "shear_modulus_gpa": 26.751, "electronic_dielectric_constant": 2.405, "hse06_gap_between_levels_at_gamma_ev": 4.76, "failures": [], "structure_from_the_learned_potential": {"cubic_cell_side_angstrom": 10.978, "positions_angstrom": {"Al": [[4.28, 1.592, 3.943], [5.544, 3.016, 6.193], [0.033, 3.7, 1.023], [5.3, 9.48, 7.19], [4.308, 7.369, 5.259], [7.883, 9.48, 6.891], [6.393, 8.798, 4.131], [6.247, 10.43, 9.808], [4.321, 4.946, 8.933], [8.799, 6.11, 1.131]], "B": [[6.886, 10.397, 1.624], [2.914, 7.435, 1.853], [3.624, 7.383, 7.918], [2.088, 1.596, 0.703], [8.971, 8.307, 3.084], [4.474, 5.777, 0.716], [6.899, 1.875, 2.471], [6.664, 5.414, 10.346]], "O": [[2.016, 6.883, 2.748], [5.76, 4.259, 5.004], [2.961, 1.423, 9.096], [0.723, 8.31, 7.464], [6.718, 9.403, 8.364], [8.505, 7.639, 1.932], [3.527, 6.728, 0.792], [0.292, 7.201, 5.091], [10.929, 1.147, 9.45], [9.563, 4.733, 2.011], [10.25, 8.78, 2.953], [8.444, 1.643, 9.034], [1.198, 4.888, 4.109], [1.324, 0.456, 0.695], [1.476, 2.709, 10.927], [6.427, 9.341, 5.829], [5.77, 1.051, 9.054], [0.792, 3.013, 2.401], [3.143, 2.965, 3.644], [0.91, 2.513, 5.036], [7.323, 2.953, 7.06], [2.848, 6.55, 5.22], [3.392, 6.089, 8.111], [7.833, 2.865, 2.623], [0.425, 5.173, 0.19], [7.848, 5.342, 3.806], [7.384, 5.555, 6.515], [9.186, 8.327, 6.807], [1.67, 9.558, 3.763], [3.604, 3.808, 9.944], [5.278, 5.723, 10.303], [10.74, 9.768, 5.4], [9.763, 2.448, 0.429], [9.514, 3.461, 4.467], [7.279, 5.001, 9.153], [4.507, 10.226, 10.054], [4.847, 4.895, 1.596], [5.608, 2.032, 2.787], [3.32, 1.717, 1.102], [5.345, 4.17, 7.666], [8.149, 8.502, 4.108], [4.871, 1.654, 5.552], [7.989, 0.237, 6.819], [0.041, 5.88, 8.644], [10.56, 0.371, 3.245], [3.033, 8.364, 8.604], [4.342, 8.821, 4.291], [7.328, 5.517, 0.485], [3.693, 0.13, 3.33], [7.448, 0.721, 1.87], [4.58, 7.812, 6.973], [1.04, 7.62, 10.14], [1.216, 10.009, 9.431], [10.031, 10.361, 0.194], [4.123, 10.678, 7.473], [5.92, 6.905, 4.638], [3.307, 8.732, 1.939], [1.533, 3.584, 8.389], [9.78, 2.029, 6.681], [9.573, 6.941, 10.72], [6.335, 9.689, 2.59], [10.0, 3.63, 9.086], [7.16, 9.943, 0.312], [10.754, 4.366, 6.594]], "Si": [[4.242, 0.41, 8.928], [6.733, 5.521, 4.965], [9.767, 2.2, 9.786], [2.392, 2.855, 9.552], [3.222, 9.62, 3.315], [1.544, 6.453, 4.294], [0.135, 4.362, 8.153], [8.689, 4.069, 3.251], [0.4, 10.917, 10.441], [1.568, 3.336, 3.77], [0.085, 9.953, 3.815], [0.043, 6.37, 10.19], [10.691, 8.346, 6.187], [8.385, 1.627, 7.397], [1.463, 8.544, 8.871], [10.509, 3.053, 5.667], [6.978, 4.504, 7.667]], "Zn": [[9.674, 0.817, 1.692], [4.162, 3.214, 1.76], [8.968, 8.816, 0.376]]}}, "structure_relaxed_by_dft": {"cubic_cell_side_angstrom": 10.907, "positions_angstrom": {"Al": [[4.272, 1.598, 3.933], [5.541, 2.969, 6.185], [0.053, 3.678, 1.023], [5.224, 9.424, 7.103], [4.262, 7.295, 5.18], [7.809, 9.392, 6.83], [6.341, 8.718, 4.079], [6.181, 10.35, 9.72], [4.318, 4.905, 8.882], [8.763, 6.053, 1.143]], "B": [[6.847, 10.314, 1.587], [2.83, 7.403, 1.793], [3.596, 7.296, 7.853], [2.071, 1.624, 0.744], [8.926, 8.258, 3.075], [4.442, 5.775, 0.705], [6.874, 1.861, 2.442], [6.649, 5.361, 10.314]], "O": [[1.924, 6.85, 2.684], [5.754, 4.206, 4.989], [2.914, 1.434, 9.038], [0.769, 8.275, 7.419], [6.631, 9.326, 8.284], [8.473, 7.583, 1.924], [3.453, 6.691, 0.741], [0.262, 7.153, 5.06], [10.874, 1.165, 9.387], [9.56, 4.694, 2.019], [10.19, 8.765, 2.938], [8.378, 1.589, 8.997], [1.128, 4.837, 4.049], [1.308, 0.48, 0.728], [1.444, 2.728, 10.874], [6.36, 9.284, 5.763], [5.706, 1.04, 8.948], [0.815, 2.938, 2.378], [3.159, 2.981, 3.642], [0.952, 2.472, 5.031], [7.333, 2.936, 7.011], [2.812, 6.466, 5.133], [3.384, 5.991, 7.997], [7.798, 2.855, 2.575], [0.41, 5.155, 0.178], [7.848, 5.305, 3.799], [7.354, 5.552, 6.483], [9.125, 8.251, 6.818], [1.651, 9.535, 3.769], [3.585, 3.8, 9.913], [5.263, 5.705, 10.25], [10.646, 9.719, 5.401], [9.688, 2.448, 0.437], [9.445, 3.343, 4.446], [7.27, 4.981, 9.117], [4.447, 10.176, 10.018], [4.825, 4.94, 1.634], [5.586, 2.025, 2.771], [3.317, 1.749, 1.095], [5.35, 4.117, 7.641], [8.101, 8.434, 4.103], [4.862, 1.603, 5.547], [7.936, 0.215, 6.745], [0.036, 5.881, 8.561], [10.45, 0.425, 3.276], [3.051, 8.239, 8.633], [4.3, 8.74, 4.207], [7.3, 5.407, 0.537], [3.677, 0.153, 3.29], [7.418, 0.701, 1.852], [4.503, 7.767, 6.883], [0.98, 7.63, 10.111], [1.279, 9.99, 9.372], [9.975, 10.288, 0.181], [4.007, 10.571, 7.429], [5.881, 6.846, 4.583], [3.217, 8.705, 1.881], [1.513, 3.588, 8.333], [9.774, 1.967, 6.685], [9.452, 6.884, 10.612], [6.299, 9.592, 2.544], [9.897, 3.626, 9.01], [7.122, 9.876, 0.269], [10.659, 4.341, 6.526]], "Si": [[4.168, 0.404, 8.868], [6.712, 5.48, 4.935], [9.69, 2.196, 9.727], [2.362, 2.863, 9.505], [3.186, 9.58, 3.266], [1.488, 6.399, 4.234], [0.116, 4.358, 8.084], [8.668, 4.023, 3.238], [0.419, 10.863, 10.379], [1.572, 3.296, 3.75], [0.071, 9.933, 3.822], [0.016, 6.352, 10.112], [10.621, 8.288, 6.173], [8.352, 1.586, 7.356], [1.487, 8.51, 8.838], [10.462, 2.987, 5.642], [6.982, 4.481, 7.631]], "Zn": [[9.613, 0.823, 1.683], [4.173, 3.24, 1.746], [8.91, 8.741, 0.325]]}}, "run_times": ["melt and quench on the learned potential PET-MAD-S 1.6 (with VASP's single points, to correct its pressure), 6 runs (99 to 102 atoms): 5,423 to 7,865 s each on 4 vCPUs (AMD EPYC).", "r²SCAN+rVV10 relaxation in VASP, 6 runs (99 to 102 atoms): 409 to 2,547 s each on 16 vCPUs (AMD EPYC, Intel Xeon).", "r²SCAN response to a field in VASP, 4 runs (99 to 102 atoms): 625 to 1,656 s each on 16 vCPUs (AMD EPYC, Intel Xeon).", "r²SCAN response to a field in VASP (again, by damped steps, as the Born charges had missed their sum rule), 2 runs (99 to 102 atoms): 1,829 to 2,831 s each on 16 vCPUs (AMD EPYC).", "r²SCAN+rVV10 force constants in VASP, 4 runs (99 to 102 atoms): 774 to 1,216 s each on 16 vCPUs (AMD EPYC, Intel Xeon).", "r²SCAN+rVV10 elastic constants in VASP, 6 runs (99 to 102 atoms): 857 to 2,034 s each on 16 vCPUs (AMD EPYC, Intel Xeon).", "HSE06 levels in VASP, 4 runs (99 to 102 atoms): 92 to 166 s each on 16 vCPUs (AMD EPYC, Intel Xeon).", "r²SCAN optical spectrum in VASP, 4 runs (99 to 102 atoms): 375 to 897 s each on 16 vCPUs (AMD EPYC)."]}